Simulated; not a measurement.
{"formula": "Mg2CoNiAs2", "space_group": "Ibam", "property": "Bader charges", "method": {"name": "r²SCAN, with Bader's analysis of the density", "program": "our DFT code", "known_error": "In our tests on over 100 crystals, our DFT code's and VASP's mean charges of an element differed by 0.01 e in the median, and by about 0.3 e at most, in perchlorates, where our DFT code's match a calculation with all the electrons."}, "notes": ["A Bader charge is not an oxidation state: in a salt it's usually smaller, and in an alloy it also counts how the atoms share the space.", "Our own script averages the atoms' charges, and gives any maximum of the density on a bond between two like atoms of a non-metal or metalloid to those atoms.", "Electrons between the atoms, as in an electride, count as an atom's unless the density has a maximum there.", "The remaining notes are on the crystal's structure and ground state.", "r²SCAN puts the magnetic metals Cr, Fe and Co too low in energy beside many of their compounds, so one that has been made can seem unstable, most of all where that element is among its competing phases.", "r²SCAN can give a metal moments that are too large, or that the real one lacks, and can choose the wrong order."], "values": {"mean_charges_e": {"Mg": 1.62, "Co": -0.16, "Ni": -0.29, "As": -1.4}, "mean_basin_volumes_Å3": {"Mg": 6.0, "Co": 13.2, "Ni": 13.7, "As": 26.9}}, "structure": {"cell": {"a": 5.545, "b": 11.993, "c": 5.566}, "sites": [["Mg", "8j", 0.2458, 0.3435, 0], ["Co", "4a", 0, 0, 0.25], ["Ni", "4b", 0.5, 0, 0.25], ["As", "8j", 0.2428, 0.1188, 0]], "relaxed_in": "r²SCAN", "starting_structure": "a calculated one from the Alexandria database"}, "ground_state": {"method": "r²SCAN", "program": "our DFT code", "energy_above_hull_meV_per_atom": 65, "magnetic_order": "antiferromagnetic"}, "run_times": {"this_property": ["Our DFT code, r²SCAN single point with Bader charges (24 atoms, 294 k-points, spin-polarised): 2.1 min on 16 vCPUs (AMD EPYC)."]}}